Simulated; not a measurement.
{"formula": "Na2CuHgCl6", "space_group": "P1", "property": "magnetic ground state among collinear orders", "method": {"name": "r²SCAN+U+rVV10 (U = 3 eV on Cu)", "program": "dft", "known_error": "It can choose the wrong order, or give one to a crystal that really has none, and on three antiferromagnets of divalent Cu in our tests, r²SCAN with a U made the strongest coupling 1.3 to 1.9 times the measured one. Its competing phases and elements may have used any of our builds. Put on one zero, their energies agreed within 0.13 meV per atom in nine of ten, but about one magnetic run in fifty ended in another state."}, "notes": ["The moments are spins alone, and a site's is that within a sphere whose radius is about 0.4 of its atom's shortest bond.", "A label such as Cl1 counts that element's sites, in the structure's order.", "The values with spin–orbit coupling rest on a further run, with no atom moved and the spins started along c. All the others leave it out.", "In our tests on five chlorides and bromides, the gap in r²SCAN with a U was up to 1.5 eV too narrow."], "caution": "Some of these results are doubtful; see the notes after them.", "values": {"magnetic_order": "antiferromagnetic", "kind_of_order_is_decided_in_this_method": true, "net_moment_μB_per_formula_unit": 0.0, "site_moments_μB": {"Cu": [0.58, -0.58], "Cl1": [0.08, -0.08], "Cl3": [0.07, -0.07], "Cl4": [0.08, -0.08], "Cl6": [0.08, -0.08]}, "with_spin_orbit": {"sizes_of_spin_moments_μB": {"Cu": 0.58}}, "without_it_on_the_same_k_points": {"sizes_of_spin_moments_μB": {"Cu": 0.58}}, "list_of_orders": [{"order": "the ground state's order (spins opposed in all of the Cu–Cu pairs at 6.52 Å, none at 6.71 Å and none at 6.95 Å)", "energy_meV_per_magnetic_atom": -0.7}, {"order": "spins opposed in none of the Cu–Cu pairs at 6.52 Å, all at 6.71 Å and none at 6.95 Å", "energy_meV_per_magnetic_atom": -0.7}, {"order": "spins opposed in all of the Cu–Cu pairs at 6.52 Å, all at 6.71 Å and all at 6.95 Å", "energy_meV_per_magnetic_atom": -0.6}, {"order": "spins opposed in none of the Cu–Cu pairs at 6.52 Å, none at 6.71 Å and all at 6.95 Å", "energy_meV_per_magnetic_atom": -0.5}, {"order": "parallel spins", "energy_meV_per_magnetic_atom": 0}]}, "structure": {"cell": {"a": 6.52, "b": 6.71, "c": 6.947, "alpha": 66.34, "beta": 63.98, "gamma": 63.95}, "sites": [["Na", "1a", 0, 0, 0], ["Na", "1a", 0.4654, 0.5222, 0.5268], ["Cu", "1a", 0.6787, 0.6825, 0.9426], ["Hg", "1a", 0.1876, 0.2014, 0.4152], ["Cl", "1a", 0.3215, 0.6038, 0.1646], ["Cl", "1a", 0.4063, 0.096, 0.6633], ["Cl", "1a", 0.5908, 0.8951, 0.1778], ["Cl", "1a", 0.767, 0.4398, 0.7423], ["Cl", "1a", 0.916, 0.2932, 0.226], ["Cl", "1a", 1.0149, 0.7896, 0.7192]], "relaxed_in": "r²SCAN+U+rVV10 (U = 3 eV on Cu)", "starting_structure": "a calculated one from the Alexandria database"}, "ground_state": {"method": "r²SCAN+U+rVV10", "program": "dft", "energy_above_hull_meV_per_atom": 39}, "notes_on_the_results": {"notes": ["By their coarse meshes of k-points, the list's energies can be several meV off.", "Spins are opposed in all of the Cu–Cu pairs at 6.52 Å and in none at 6.71 Å. The spins form alternating (100) layers, 5.6 Å apart. With its spins parallel, the net moment is 1.00 μB per formula unit, which counts the spin outside the spheres too.", "This is the lowest state found from nine collinear starts. The list's distances and energies, per Cu, are from rougher runs with fewer k-points, on the structure relaxed from parallel spins. With the full k-points, and relaxed only where that promised a gain, this state lies 0.7 meV per Cu below parallel spins. Relaxing this order promised next to no gain, so its structure is the one to which the parallel start relaxed. The list leaves out further states, from +0.4 up.", "The electrons with a U may settle in several states, and this is the lowest that a search found in this cell."]}}